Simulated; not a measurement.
{"what": "Modifying a surface, as before an etch: added S, on bare Cu(110)", "coverage": "6 S atoms in the cell, which is 8.4 per nm², or 3/4 for each (1×1) cell of the unreconstructed face", "series": "The coverage changes, through 1, 2, 4, 6, 8 and 12 in the cell.", "method": "Plane-wave PAW DFT in our DFT code, with a smooth cutoff centred on 570 eV, a Γ-centred 3×5 mesh, a dipole correction, and Gaussian smearing of 0.2 eV, extrapolated to zero. Slabs and gases were relaxed in r²SCAN+rVV10. RPBE and rev-vdW-DF2 are single points on the r²SCAN+rVV10 structures and lattice, and of those only rev-vdW-DF2 has dispersion. The cell keeps the untreated lattice, so a modified layer can be strained. Energies have no zero-point, thermal or spin–orbit terms, and none is a barrier. Each slab's energy had a search for lower electronic states, spin-polarised ones included. Each gas is the lowest of a few shapes, in each functional's own lowest spin, which needn't be the measured ground state.", "starting_surface": "Cu₆₄, over 71.7 Å². The slab was cut from the bulk crystal, with 8 atomic layers. The lowest 3 are held at the bulk's places.", "search": "Basin hopping with short anneals, on the learned potentials PET-MAD-XS and PET-MAD-S (1.6), which have no spin, tried 7,002 structures, with the added atoms on the surface, in its bonds and beneath it. From the lowest, 200 more were tried on another learned potential. The lowest structures at a lower coverage (repeated at other sites) and with other added elements were also tried here, first on a learned potential. The surface's own atoms could move, but none was added or lost. A structure didn't count if a molecule had come off, if two like added atoms had bonded, if one lay among the held atoms, or if it stood over 6 Å above the starting top. DFT calculated 20 of them and relaxed 9, with PET-MAD-S choosing the optimiser's steps. DFT ranked them without spin, apart from the few that had a search for lower states, and then tried 17 of the others again with spin. The lowest in this cell needn't be the real surface's form, nor one that it can reach.", "known_errors": "This kind's check against measurements passed for structures, and missed for energies and levels. In r²SCAN+rVV10, 25 bond lengths of adatoms on metals, Si and Ge were off by a mean 1.3% (0.03 Å), and the commonest site was right in all 30 layers, though for I on Ni(100) the lowest structure was a rebuilt one, and not the measured overlayer. It overbound H, O, Cl and I on metals by a mean 12% of the bond to the free atom (0.41 eV in 14 cases, against a mark of 8%), and by 28% in the four with a halogen. On those 14, rev-vdW-DF2 erred by 12% and RPBE by 5%. They take the lowest calculated coverage, which can be below the measured one. In r²SCAN+rVV10, eight changes of a work function, ionisation energy or electron affinity were off by a mean 38% (0.51 eV, against a mark of 25%), and 11 of 12 measured signs were right. The largest error was 87% (2.6 eV), for O on diamond, where the search found a rebuilt layer that the real surface needn't have. Against nine measured enthalpies of reactions among main-group gases, the bare electronic energies were off by a mean 2% (0.16 eV) in r²SCAN+rVV10, 8% in RPBE, 5% in rev-vdW-DF2 and 2% in HSE06. Against four of tungsten's fluorides, which also lack spin–orbit coupling, r²SCAN+rVV10 overbound by a mean 7% (0.9 eV). Removal energies haven't been checked against measurements, and aren't etch rates. They can jump by several eV between coverages, with how well the hole heals. Of about 1,600 whose remaining atoms another calculation also reached, a fifth were over 10% lower with the rest in its lowest known form. RPBE's removal energies can be far below the others'. In one test each on Si, TiN and HfO₂, relaxing the slabs in RPBE at its own volume raised them by 1, 5 and 19% (up to 0.65 eV), which closed under a fifth of that difference. A second search, twice as hard and from another seed, ended over 0.05 eV a cell above or below the first in 3 of 78 plain overlayers, and in 33 of 76 rebuilt layers. Those 33 differed by a median 3% of the mean reaction energy (0.04 eV), and four by over 10%. On the same structures and one k-point, VASP differed from our DFT code by a mean 0.7% in both 173 reaction energies (0.01 eV) and 100 removal energies (0.03 eV). Lower structures can still have been missed. A rebuilt layer's shift of levels depends on the structure that its search ended in, which all the methods share. In 76 such layers a second search moved it by a mean 22% (0.24 eV) in r²SCAN+rVV10, and by up to 2 eV, with a change of sign. It moved 78 plain overlayers' shifts by a mean 4%, and seven of those by 0.05 to 0.5 eV.", "lowest_structure_in_r²SCAN+rVV10": "Back bonds broken in the cell: 14. Added atoms that lie beneath a neighbour: 0. Atoms other than H, N, O, S and halogens that lie over 1.2 Å from the starting places that they best match: 2 Cu (up to 5.3 Å; 2 lifted by over 1.5 Å, and at most 1.8). New bonds among the surface's own atoms: 4 Cu–Cu.", "reaction_energies_eV (negative is downhill)": [{"reaction": "1/2 S₂(g) → S(surface)", "mean_from_the_starting_surface": {"r²SCAN+rVV10": -2.3, "RPBE": -1.52, "rev-vdW-DF2": -2.04}, "methods_on_its_sign": "they agree", "mean_from_4_to_6_in_the_cell": {"r²SCAN+rVV10": -1.55, "RPBE": -0.71, "rev-vdW-DF2": -1.32}}, {"reaction": "S(g) → S(surface)", "mean_from_the_starting_surface": {"r²SCAN+rVV10": -4.73, "RPBE": -3.86, "rev-vdW-DF2": -4.5}, "methods_on_its_sign": "they agree"}, {"reaction": "H₂S(g) → S(surface) + H₂(g)", "mean_from_the_starting_surface": {"r²SCAN+rVV10": -1.49, "RPBE": -0.75, "rev-vdW-DF2": -1.27}, "methods_on_its_sign": "they agree"}], "taking_off_an_atom": {"about": "The energy to take one atom of the surface into the gas, alone or with ligands from within 5 Å. PET-MAD-S ranked up to 12 unlike atoms that have enough within that reach, mostly with only their own and the nearest others, and DFT relaxed what the easiest of those left behind. That had no further search, so each value is an upper bound on its reaction's energy in this cell. A lone atom was taken from a modified site. Bonds and moves are net changes, since a like atom can drop into the hole. Only these products were tried.", "from_this_surface": [{"leaves_as": "Cu(g)", "its_unpaired_electrons_in_r²SCAN+rVV10": 1, "energy_eV": {"r²SCAN+rVV10": 4.45, "RPBE": 3.1, "rev-vdW-DF2": 3.81}, "methods_on_the_sign": "they agree", "bonds_cut": {"Cu–Cu": 9, "Cu–S": 1}, "net_bonds_gained_by_the_rest": {"Cu–Cu": 4}, "atoms_tried": 7, "largest_move_of_the_rest_Å": 0.48}], "from_the_starting_surface": [{"leaves_as": "Cu(g)", "its_unpaired_electrons_in_r²SCAN+rVV10": 1, "energy_eV": {"r²SCAN+rVV10": 4.51, "RPBE": 3.31, "rev-vdW-DF2": 3.91}, "methods_on_the_sign": "they agree", "bonds_cut": {"Cu–Cu": 7}, "atoms_tried": 3, "largest_move_of_the_rest_Å": 0.06}]}, "the_modified_layer": {"about": "All in r²SCAN+rVV10, as means over each group. For the surface's own atoms, two numbers are the values before and after the modification. Bonds are judged by distance. A back bond joins two of the starting surface's atoms, other than H and terminal groups, and counts as broken once it's 25% longer or another atom has gone into it. ICOHP (more negative for a stronger covalent bond, and not a bond energy) and the bond order ICOBI come from our DFT code's own, still provisional projection, and compare only between bonds of the same elements. Bader's charges are left out where their basins are in doubt. Löwdin's depend on the projection, and show only trends.", "added_atoms": [{"atoms": "4 S, bonded to 4 Cu", "height_over_those_Å": 1.04, "Bader_charge_e": -0.68, "Löwdin_charge_e": -0.7, "S–Cu": {"length_Å": 2.263, "range_Å": [2.19, 2.45], "ICOHP_eV": -2.03, "ICOBI": 0.29}}, {"atoms": "2 S, bonded to 7 Cu", "height_over_those_Å": 0.89, "Bader_charge_e": -0.74, "Löwdin_charge_e": -0.74, "S–Cu": {"length_Å": 2.42, "range_Å": [2.37, 2.46], "ICOHP_eV": -1.23, "ICOBI": 0.17}}], "lowest_and_highest_added_atom_over_the_starting_top_Å": [-0.12, 2.06], "mean_distance_to_the_nearest_like_added_atom_Å": {"S": 3.56}, "the_surface's_atoms": [{"atoms": "6 Cu, bonded to 1 S of the added atoms", "rise_Å": 0.03, "Bader_charge_e": [0.0, 0.14], "change_of_Löwdin_charge_e": 0.16, "back_bonds_an_atom": {"before": 10.0, "kept": 9.7, "broken": 0.3, "new": {"Cu": 0.7}}, "kept_back_bonds": {"to": "Cu", "length_Å": [2.506, 2.539], "ICOHP_eV": [-0.86, -0.79], "ICOBI": [0.116, 0.103]}}, {"atoms": "6 Cu, bonded to 2 S of the added atoms", "rise_Å": -0.01, "Bader_charge_e": [-0.01, 0.24], "change_of_Löwdin_charge_e": 0.25, "back_bonds_an_atom": {"before": 9.7, "kept": 8.0, "broken": 1.7}, "kept_back_bonds": {"to": "Cu", "length_Å": [2.507, 2.522], "ICOHP_eV": [-0.84, -0.77], "ICOBI": [0.115, 0.105]}}, {"atoms": "2 Cu, bonded to 3 S of the added atoms", "rise_Å": 0.18, "Bader_charge_e": [0.0, 0.41], "change_of_Löwdin_charge_e": 0.45, "back_bonds_an_atom": {"before": 7.0, "kept": 6.0, "broken": 1.0}, "kept_back_bonds": {"to": "Cu", "length_Å": [2.467, 2.599], "ICOHP_eV": [-0.91, -0.59], "ICOBI": [0.138, 0.085]}}, {"atoms": "2 lifted Cu, bonded to 3 S of the added atoms", "rise_Å": 1.8, "Bader_charge_e": [0.0, 0.51], "change_of_Löwdin_charge_e": 0.54, "back_bonds_an_atom": {"before": 7.0, "kept": 0.0, "broken": 7.0, "new": {"Cu": 2.0}}}], "broken_back_bonds_in_the_cell": 14}, "levels_eV": {"work_function_before_and_after": {"r²SCAN+rVV10": [4.54, 5.33], "RPBE": [4.3, 5.04], "rev-vdW-DF2": [4.73, 5.37]}, "its_change": {"r²SCAN+rVV10": 0.78, "RPBE": 0.74, "rev-vdW-DF2": 0.64}}, "other_structures": {"others_that_r²SCAN+rVV10_relaxed_to_within_0.01_to_0.2_eV_a_cell": 1, "some_with_other_sites_or_bonds (which needn't be the next lowest)": [{"r²SCAN+rVV10_energy_above_this_one_eV_a_cell": 0.16, "added_atoms": "4 S bonded to 6 Cu; 2 S bonded to 3 Cu. Broken bonds of the surface's own: 12. New ones: 6."}, {"r²SCAN+rVV10_energy_above_this_one_eV_a_cell": 0.31, "added_atoms": "2 S bonded to 3 Cu; 2 S bonded to 4 Cu; 2 S bonded to 7 Cu. Broken bonds of the surface's own: 12. New ones: 4."}, {"r²SCAN+rVV10_energy_above_this_one_eV_a_cell": 0.47, "added_atoms": "4 S bonded to 5 Cu; 2 S bonded to 4 Cu. Broken bonds of the surface's own: 0."}]}, "structure": {"about": "Relaxed in r²SCAN+rVV10, in Cartesian Å, and without its 32 deepest atoms.", "cell": [[10.07, 0.0, 0.0], [0.0, 7.121, 0.0], [0.0, 0.0, 28.0]], "added": ["S 5.97 0.00 12.78", "S 5.97 3.56 12.78", "S 9.34 5.34 11.96", "S 9.34 1.78 11.96", "S 2.58 7.12 10.61", "S 2.58 3.56 10.61"], "others": ["Cu 7.22 5.34 12.53", "Cu 7.22 1.78 12.52", "Cu 0.15 3.56 10.91", "Cu 0.14 7.12 10.90", "Cu 4.94 0.00 10.84", "Cu 4.94 3.56 10.83", "Cu 7.45 3.56 10.83", "Cu 7.45 0.00 10.83", "Cu 8.82 5.34 9.64", "Cu 8.82 1.78 9.64", "Cu 6.28 1.78 9.55", "Cu 6.28 5.34 9.55", "Cu 1.27 5.34 9.54", "Cu 1.27 1.78 9.54", "Cu 3.77 1.78 9.52", "Cu 3.77 5.34 9.52", "Cu 7.57 0.00 8.32", "Cu 7.57 3.56 8.32", "Cu 10.05 3.56 8.30", "Cu 10.05 7.12 8.30", "Cu 5.06 0.00 8.29", "Cu 5.06 3.56 8.29", "Cu 2.50 3.56 8.22", "Cu 2.50 7.12 8.22", "Cu 8.81 5.34 7.07", "Cu 8.81 1.78 7.07", "Cu 6.30 1.78 7.04", "Cu 6.30 5.34 7.04", "Cu 1.24 1.78 7.01", "Cu 1.24 5.34 7.01", "Cu 3.79 1.78 7.01", "Cu 3.79 5.34 7.01"]}, "run_times": ["r²SCAN+rVV10 relaxation of the starting surface in our DFT code, with other functionals' single points (64 atoms): 1,625 s on 16 vCPUs (AMD EPYC).", "r²SCAN+rVV10 relaxations of a gas in our DFT code, with other functionals' single points, 5 runs (1 to 3 atoms): 29 to 671 s each on 8 vCPUs (AMD EPYC).", "relaxations with the treatment undone, on the learned potential PET-MAD-S (1.6): 29 s on 32 vCPUs (Intel Xeon).", "r²SCAN+rVV10 relaxations of the surfaces that products leave behind, in our DFT code, with other functionals' single points, 2 runs (63 to 69 atoms): 728 to 877 s each on 32 vCPUs (AMD EPYC).", "basin hopping on the learned potentials PET-MAD-XS and PET-MAD-S (1.6), 2 runs (70 atoms): 665 to 885 s each on 16 vCPUs (AMD EPYC).", "random changes to structures, with no calculation: 7 s on 4 vCPUs (AMD EPYC).", "relaxations with a learned potential, and not DFT, 3 runs (70 atoms): 1 to 31 s each on one shared H100.", "r²SCAN+rVV10 relaxations of a coverage's candidates in our DFT code, with other functionals' single points, 2 runs (70 atoms): 4,683 to 5,324 s each on 32 vCPUs (Intel Xeon, Intel Xeon 6975P-C)."]}